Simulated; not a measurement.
{"formula": "Cs4Co3F10", "space_group": "P-1", "property": "relaxed structure and formation energy", "method": {"name": "r²SCAN+U (U = 2.3 eV on Co)", "program": "dft", "known_error": "On oxides and halides with a U in our tests, it missed measured formation enthalpies by 0.03 eV per atom and volumes by 1% on average. Its competing phases and elements may have used any of our builds. Put on one zero, their energies agreed within 0.13 meV per atom in nine of ten, but about one magnetic run in fifty ended in another state."}, "notes": ["A learned potential took the relaxation's first steps, and DFT finished it. No distortion of lower symmetry was looked for, except any that an order of spins or orbitals brings, so the crystal may be unstable against one.", "The hull is built from a list of measured and predicted phases of these elements, in the same method. Most of those were relaxed by a learned potential and then loosely by DFT, which in a few left the potential's cell as it was.", "The energies of the metals with a U, and of O₂, F₂ and Cl₂, each have a shift that is fitted to measured formation enthalpies.", "In our tests on fluorides of Cr and Co, the method favoured the metal's higher valence by about 0.2 eV per metal atom, which bears on the energy above the hull.", "A label such as Cs1 counts that element's sites, in the structure's order.", "The crystal's structure is within 0.1 Å of space group Cmce.", "The formation energy is relative to bcc Cs, Co's fitted energy and F₂'s fitted energy.", "Our list of phases has no other structure of this formula, so none was compared.", "In our tests on five chlorides and bromides, the gap in r²SCAN with a U was up to 1.5 eV too narrow. We have tested no fluoride, whose gap may be several eV too narrow.", "r²SCAN+U can choose the wrong magnetic order, or give one to a crystal that really has none.", "With a U, an order of the d orbitals can distort a crystal far more than it really does."], "caution": "Some of these results are doubtful; see the notes after them.", "values": {"formation_energy_eV_per_atom": -2.691, "energy_above_hull_meV_per_atom": 0, "band_gap_eV": 3.63, "gap_is_direct": true, "least_direct_gap_eV": 3.63, "density_g_per_cm3": 4.77, "volume_Å3_per_atom": 18.41, "magnetic_order": "ferrimagnetic", "kind_of_order_is_decided_in_this_method": true, "net_moment_μB_per_formula_unit": 0.0, "dimensions_of_bonding": 3, "is_polar": false, "nearest_neighbours_Å": {"Co–F": 1.95, "Cs–F": 2.93}, "neighbours": {"Cs1 and Cs4": "10 F at 2.93 to 3.21 Å", "Cs2 and Cs3": "11 F at 3.03 to 3.55 Å", "Co1, Co2 and Co3": "6 F at 1.96 to 2.13 Å [CoF₆ octahedron, angles 78 to 98°]", "Co4": "6 F at 1.95 to 2.13 Å [CoF₆ octahedron, angles 78 to 100°]", "F1, F2, F4, F7, F9 and F10": "2 Co at 2.03 to 2.13 Å (83 to 84° apart) and 4 Cs at 2.99 to 3.24 Å", "F3 and F8": "2 Co at 2.04 to 2.05 Å (175° apart) and 4 Cs at 3.16 to 3.25 Å", "F5 and F6": "1 Co at 1.95 to 1.96 Å and 5 Cs at 2.93 to 3.55 Å"}, "shortest_distances_of_other_pairs_Å": {"Co–Co": 2.76, "Cs–Co": 3.7}, "lowest_mixture_of_other_formulas": [{"formula": "Cs7Co4F15", "space_group": "P2_1/c", "share_of_atoms": 0.51, "formation_energy_eV_per_atom": -2.726, "structure_is_from": "the Materials Project"}, {"formula": "CsCoF3", "space_group": "R-3m", "share_of_atoms": 0.49, "formation_energy_eV_per_atom": -2.651, "structure_is_from": "the Materials Project"}], "energy_above_that_mixture_meV_per_atom": -2}, "measured": ["Measured at 293 K, in space group Cmce: a = 6.214 Å, b = 14.513 Å and c = 13.892 Å (European Journal of Solid State and Inorganic Chemistry 29, 679, 1992; COD 4030442). The relaxed volume is 0.1% smaller. The relaxed crystal is less symmetric than the measured one: its cell's shape differs by strains of up to 0.3%, and its atoms are displaced by up to 0.04 Å.", "Measured on Cs4Co3F10 (Cmce): volume 18.42 Å³/atom (293 K, diffraction)."], "structure": {"cell": {"a": 6.204, "b": 7.9, "c": 13.872, "alpha": 90.07, "beta": 90.06, "gamma": 113.01}, "sites": [["Cs", "2i", 0.0432, 0.0869, 0.3614], ["Cs", "2i", 0.2417, 0.4882, 0.1096], ["Cs", "2i", 0.2551, 0.5107, 0.6094], ["Cs", "2i", 0.4567, 0.9122, 0.8602], ["Co", "1a", 0, 0, 0], ["Co", "1f", 0.5, 0, 0.5], ["Co", "2i", 0.1226, 0.2406, 0.8459], ["Co", "2i", 0.3786, 0.7579, 0.3451], ["F", "2i", 0.0221, 0.0492, 0.1456], ["F", "2i", 0.115, 0.8001, 0.0377], ["F", "2i", 0.1334, 0.7702, 0.2507], ["F", "2i", 0.1848, 0.8019, 0.4625], ["F", "2i", 0.2449, 0.4902, 0.3549], ["F", "2i", 0.2525, 0.5092, 0.8542], ["F", "2i", 0.3148, 0.1982, 0.9622], ["F", "2i", 0.3622, 0.2311, 0.7479], ["F", "2i", 0.3838, 0.1988, 0.5373], ["F", "2i", 0.4759, 0.9515, 0.6459]], "relaxed_in": "r²SCAN+U (U = 2.3 eV on Co)", "before_relaxation": {"source": "a measured one from the Crystallography Open Database", "space_group": "Cmce", "cell": {"a": 6.214, "b": 14.513, "c": 13.892}, "sites": [["Cs", "8f", 0, 0.0449, 0.3609], ["Cs", "8f", 0, 0.2441, 0.1087], ["Co", "4a", 0, 0, 0], ["Co", "8f", 0, 0.1211, 0.8451], ["F", "8e", 0.25, 0.3851, 0.25], ["F", "8f", 0, 0.0246, 0.1451], ["F", "8f", 0, 0.2455, 0.3529], ["F", "16g", 0.2148, 0.0994, 0.9624]]}}, "notes_on_the_results": {"notes": ["The crystal's relaxation began in space group Cmce with 34 atoms in the primitive cell, and didn't keep that symmetry.", "Through their 6 F, Co1 and Co2 each share faces with 2 Co. Through their 6 F, Co3 and Co4 each share a face with 1 Co, and corners with 2 Co (Co–F–Co 175°). That count leaves out Cs.", "The relaxed crystal is itself among the listed phases, one from the Materials Project, and the Materials Project or the COD lists a sample in its space group.", "Its opposed Co moments are equal, as in an antiferromagnet, and it counts as ferrimagnetic only because no symmetry relates their sites.", "Occupations of the d shells' natural orbitals, out of 1 for each spin, with U = 2.3 eV on Co: Co1, majority 1.00 × 5 and minority 1.00, 0.99, 0.10, 0.09, 0.03; Co2, majority 1.00 × 5 and minority 1.00, 0.99, 0.10, 0.09, 0.03; Co3, majority 1.00 × 5 and minority 1.00 × 2, 0.10, 0.08, 0.04; Co4, majority 1.00 × 5 and minority 1.00 × 2, 0.10, 0.08, 0.04.", "The electrons with a U may settle in several states, and this is the lowest that a search found in this cell. The orbitals with a U have less symmetry than the starting structure, and the atoms were free to follow.", "The band gap is direct, at the zone-boundary point k = (0, 0, 0.5). Both edges of the gap belong to the spin of the negative moments. The valence bands are as high at the zone-boundary point k = (0, 0.5, 0), to within 0.01 eV. The conduction bands are as low at Γ, to within 0.01 eV. Here k is in the reciprocal axes of the conventional cell."]}, "run_times": {"relaxation_and_ground_state": ["The learned potential PET-OMat, first guess at the structure, which DFT may not use (34 atoms): 10 s on 4 vCPUs (AMD EPYC).", "r²SCAN+U single point, 2 runs (34 atoms, 16 k-points, spin-polarised): 64 to 71 s each on 4 vCPUs (AMD EPYC).", "r²SCAN+U single point, 52 runs: from 13 s (34 atoms, 18 k-points, light settings) to 43 s (34 atoms, 18 k-points, spin-polarised, light settings) on 16 vCPUs (AMD EPYC), summing to 23 min.", "r²SCAN+U search for the lowest filling of the orbitals, 3 runs (34 atoms, 6 k-points, spin-polarised, light settings): 86 s to 32 min each on 4 vCPUs (AMD EPYC), summing to 53 min.", "r²SCAN+U relaxation, 7 runs (spin-polarised): from 50 s (34 atoms, 18 k-points, 3 steps) to 3.6 min (68 atoms, 48 k-points, 5 steps) on 16 vCPUs (AMD EPYC), summing to 13 min.", "r²SCAN+U single point with band energies, 2 runs (34 atoms, 96 k-points, spin-polarised): 79 s (bands at 80 k-points) and 1.9 min (bands at 45 k-points) on 16 vCPUs (AMD EPYC).", "Together these used 14 vCPU-hours."]}}